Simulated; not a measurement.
{"subject": "Diffusion of one Cr adatom on Ti(0001)", "series": ["Adatoms on Ti(0001), in which the adatom changes", "Cr adatoms on metals' close-packed faces, in which the substrate's metal changes"], "substrate": "The cell has Ti₆₄ and one adatom, in 11.60 × 11.60 Å at 60°, and is 22.2 Å high. It was cut from the hcp crystal (a = 2.901 Å in PBEsol, and r²SCAN+rVV10's c/a of 1.580), with close-packed rows along x, and its lowest 32 atoms are held. In PBEsol the slab's moments of over 0.3 μB are all parallel. The clean slab was relaxed in each semilocal method, also from one random shake, which found nothing lower by over 0.02 eV. No other reconstruction was tried, whatever the real face does.", "method": {"PBEsol": "Plane-wave PAW in the DFT code, with a cutoff of 420 eV (the middle of a smooth one), 3 × 3 k-points centred on Γ, Gaussian smearing of 0.15 eV extrapolated to zero, and a dipole correction. Spin is collinear, with a free moment. Each site and saddle is converged to 0.03 eV/Å on DFT's own forces, and each saddle's DFT curvature along its path is negative or nearly zero, unless a doubt says otherwise. Forces had an SCF tolerance of 1e-6 eV an atom, which is looser than the default. Each energy had the default, and the program's search for lower electronic states. In a magnetic slab that search keeps the order of the slab's moments.", "r²SCAN+rVV10": "Converged in the same way at its own lattice constant (+0.9%), with a cutoff of 510 eV. Its points began at PBEsol's, and it had no search of its own for other sites or paths.", "RPBE": "Converged in the same way at its own lattice constant (+2.3%), with a cutoff of 420 eV. PBEsol's points didn't give its barriers, so it had a search of its own, from those paths.", "search": "The learned potential PET-OMat-S v1.0.0, corrected to this case's 30 PBEsol points, proposed the structures. From 6 unlike places it found 2 sites and traced 2 paths between sites, and 4 exchanges with one surface atom, of which DFT followed the lowest if it came within about 0.6 eV of the hops. Every energy here is DFT's, but which sites a saddle joins, and the stability of each point in other directions, rest on that corrected potential. An exchange that DFT didn't follow can still end far below the adatom's lowest site.", "left_out": "The energies have no zero-point or thermal part, and no spin–orbit coupling. The cell is neutral, and the surface has no defects but those named."}, "known_errors": ["Against 87 measured barriers on flat faces, mostly of metals, r²SCAN+rVV10's median error is 26% (0.08 eV), more often too high than too low, which misses our mark of 20%. Between cases that share an adatom or a substrate and differ by over 0.1 eV, it has the right order in 169 of 186 pairs, with a mean error of 47% of the mean difference. The measurements have errors too, and those of different laboratories sometimes differ severalfold. On the 67 that all three have, the median errors are 25% in r²SCAN+rVV10, 26% in PBEsol and 19% in RPBE.", "Against 26 measured adsorption energies of metal atoms, nearly all on metals, r²SCAN+rVV10's median error is 26% (0.53 eV; always guessing the measured median gives 15%), and it binds too strongly in 21. That misses our mark of 10%.", "A harder search from other starts, begun on another potential, was made for 24 random cases of this sort. It changed none of 31 barriers by over 0.03 eV, and 2 more had a value in only one of the searches. Rearranged structures are only met by chance, and it met one over 0.1 eV below the usual search's lowest in 1 of those cases. In one its lowest site was 1.6 eV (20%) higher.", "In 15 random cases on flat metals, two more layers with a finer k-mesh and more vacuum changed barriers by a mean of 0.01 eV (2% of their mean size) and at most 0.03 eV, and adsorption energies by a mean of 0.04 eV (1% or less of their mean size) and at most 0.14 eV. In 1 case the larger cell gave no barrier. In one more the two cells' lowest sites were unlike structures, 2.8 eV apart.", "In 11 random cases on flat metals, a wider cell changed barriers by a mean of 0.01 eV (3% of their mean size) and at most 0.07 eV, and adsorption energies by a mean of 0.04 eV (1% of their mean size) and at most 0.11 eV. In one more the two cells' lowest sites were unlike structures, 1.1 eV apart."], "meanings": "An adsorption energy is from the clean slab and the free atom, and is negative where the atom binds. A barrier for hopping is the highest saddle on the lowest route that was found from the adatom's lowest site to a copy of it, less that site's energy. A structure counts as rearranged, and not as a site, if an atom of the slab has left its place, or if the adatom lies over 2 Å below where it would touch the slab from above (by covalent radii).", "doubts": ["Some of these results are doubtful; see the notes after them."], "energies_eV": {"barrier for hopping, in the easiest direction": {"PBEsol": 0.066, "r²SCAN+rVV10": 0.009, "RPBE": 0.01}, "adsorption energy": {"PBEsol": -3.431, "r²SCAN+rVV10": -2.904, "RPBE": -2.713}}, "agreement_between_methods": ["The barrier for hopping spans 0.057 eV among these 3 methods, or 201% of their mean size.", "The adsorption energy spans 0.718 eV among these 3 methods, or 24% of their mean size.", "They agree on the sign of each energy that more than one of them gives."], "rates_per_second": {"about": "At 25, 100, 250 and 400 °C, for crossing one copy of that saddle from the site that its barrier counts from, by transition-state theory with no tunnelling or recrossing. Every method takes PBEsol's prefactors, which treat the adatom alone, on a held slab, as a quantum harmonic oscillator. The prefactors haven't been checked against measurements, and an error of 0.1 eV in a barrier changes a rate 49-fold at 25 °C and 5.6-fold at 400 °C.", "hopping, in the easiest direction": {"prefactor": "2.0e12, 2.0e12, 2.0e12, 2.0e12 (from vibrations of 1.9, 2.5 and 4.7 THz at the site, and 2.3 and 4.9 THz across the saddle)", "note": "The barrier is under 3 kT from 25 °C in PBEsol, r²SCAN+rVV10 and RPBE. The motion is then no longer by separate hops, and the rate is only a scale.", "PBEsol": "1.6e11, 2.6e11, 4.7e11, 6.5e11", "r²SCAN+rVV10": "1.4e12, 1.5e12, 1.7e12, 1.7e12", "RPBE": "1.4e12, 1.5e12, 1.6e12, 1.7e12", "fastest_over_slowest": "9.2, 5.9, 3.5, 2.7"}}, "routes_in_PBEsol": {"barrier for hopping, in the easiest direction": "Routes of this height span the whole plane. On the corrected potential one of them has 1 move, of 2.9 Å, and advances by (1.4, 2.5) Å."}, "sites_and_saddles_in_PBEsol": {"lowest site": {"place": "0.3 Å from an fcc hollow (above no atom of the second layer)", "nearest_neighbours_A": "1 Ti at 2.46, 1 Ti at 2.47, 1 Ti at 2.65", "height_over_the_clean_slab's_outermost_atom_A": 1.79, "most_displaced_atom_of_the_slab": "Ti, by 0.22 Å", "adatom's_Hirshfeld_moment_muB_along_the_top_layer's": -3.34, "change_in_the_work_function_eV": -0.28, "atoms_around_the_adatom_A": "Cr 0.00 0.00 0.00; Ti -1.14 1.00 -1.95; Ti 0.31 -1.50 -1.94; Ti 1.70 0.97 -1.79; Ti -2.45 -1.43 -1.65; Ti 0.31 3.42 -1.69; Ti 3.13 -1.46 -1.69"}, "saddle of the hop": {"energy_over_the_lowest_site_eV": 0.066, "place": "0.4 Å from an hcp hollow (above an atom of the second layer)", "nearest_neighbours_A": "1 Ti at 2.42, 1 Ti at 2.62, 1 Ti at 2.66", "height_over_the_clean_slab's_outermost_atom_A": 1.86, "most_displaced_atom_of_the_slab": "Ti, by 0.23 Å", "adatom's_Hirshfeld_moment_muB_along_the_top_layer's": -3.54, "change_in_the_work_function_eV": -0.28, "adatom's_rough_share_of_the_motion_along_the_path": 0.77, "atoms_around_the_adatom_A": "Cr 0.00 0.00 0.00; Ti -0.07 1.23 -2.09; Ti 1.33 -1.23 -1.90; Ti -1.45 -1.22 -1.87; Ti 2.77 1.24 -1.71; Ti -2.92 1.25 -1.73; Ti -0.07 -0.49 -4.14; Ti -0.07 -3.79 -1.80"}}, "in_the_other_searches": {"RPBE": {"lowest site": {"place": "0.4 Å from an fcc hollow (above no atom of the second layer)", "nearest_neighbours_A": "2 Ti at 2.60, 1 Ti at 2.83", "size_of_the_adatom's_moment_muB": 3.8}, "saddle of the easiest hop": {"place": "0.4 Å from an hcp hollow (above an atom of the second layer)", "nearest_neighbours_A": "1 Ti at 2.60, 1 Ti at 2.64, 1 Ti at 2.86", "size_of_the_adatom's_moment_muB": 3.89}}}, "clean_surface": {"work_function_eV": {"PBEsol": 4.47, "r²SCAN+rVV10": 4.04, "RPBE": 4.0}, "top_layer's_d_band_centre_from_the_Fermi_level_eV": {"PBEsol": {"Ti": 1.05}}, "largest_Hirshfeld_moment_of_an_atom_muB": {"PBEsol": 0.77, "r²SCAN+rVV10": 1.68, "RPBE": 1.19}}, "free_atom": {"moment_muB": {"PBEsol": 6.0, "r²SCAN+rVV10": 6.0, "RPBE": 6.0}}, "notes_on_the_results": {"doubts": ["The search in RPBE ended with a site or path that DFT hadn't converged and that might change a barrier.", "For the lowest site, saddle of the hop and clean slab, the program warned in PBEsol that it couldn't confirm the electronic state as the lowest."]}, "run_times": ["r²SCAN+rVV10 relaxation of a bulk metal in the DFT code (2 atoms): 12 s on 8 vCPUs (AMD EPYC).", "r²SCAN+rVV10 relaxation of a clean slab (64 atoms): 1,138 s on 16 vCPUs (AMD EPYC).", "PBEsol relaxation of a bulk metal in the DFT code (2 atoms): 9 s on 8 vCPUs (AMD EPYC).", "PBEsol relaxation of a clean slab, 2 runs (64 atoms): 132 to 874 s each on 16 vCPUs (AMD EPYC).", "search for sites and paths on the learned potential PET-OMat-S v1.0.0 (65 atoms): 140 s on 8 vCPUs (AMD EPYC).", "PBEsol single points that steer the search in the DFT code, 4 runs (65 atoms): 455 to 858 s each on 16 vCPUs (Intel Xeon, Intel Xeon 6975P-C).", "search for sites and paths on the learned potential PET-OMat-S v1.0.0, corrected to the DFT points so far, 10 runs (65 atoms): 73 to 320 s each on 8 vCPUs (AMD EPYC, Intel Xeon).", "PBEsol points that settle a minimum, and its search for lower states, in the DFT code (65 atoms): 1,389 s on 16 vCPUs (AMD EPYC).", "PBEsol points that settle a saddle, and its search for lower states, in the DFT code, 3 runs (65 atoms): 467 to 1,535 s each on 16 vCPUs (AMD EPYC, Intel Xeon).", "PBEsol single point of a clean slab, with the search for lower states, in the DFT code (64 atoms): 888 s on 16 vCPUs (AMD EPYC).", "PBEsol states of a free atom in the DFT code (1 atoms): 10 s on 8 vCPUs (AMD EPYC).", "PBEsol single points for the adatom's vibrations in the DFT code, 2 runs (65 atoms): 470 to 584 s each on 16 vCPUs (AMD EPYC 9755, Intel Xeon 6975P-C).", "r²SCAN+rVV10 single point of a clean slab, with the search for lower states, in the DFT code (64 atoms): 894 s on 16 vCPUs (Intel Xeon).", "r²SCAN+rVV10 states of a free atom in the DFT code (1 atoms): 31 s on 8 vCPUs (AMD EPYC).", "r²SCAN+rVV10 points that settle a minimum, and its search for lower states, in the DFT code (65 atoms): 3,934 s on 16 vCPUs (Intel Xeon).", "r²SCAN+rVV10 points that settle a saddle, and its search for lower states, in the DFT code (65 atoms): 1,161 s on 16 vCPUs (AMD EPYC).", "RPBE relaxation of a bulk metal in the DFT code (2 atoms): 9 s on 8 vCPUs (AMD EPYC).", "RPBE relaxation of a clean slab, 2 runs (64 atoms): 93 to 278 s each on 16 vCPUs (AMD EPYC).", "RPBE single point of a clean slab, with the search for lower states, in the DFT code (64 atoms): 273 s on 16 vCPUs (AMD EPYC).", "RPBE states of a free atom in the DFT code (1 atoms): 10 s on 8 vCPUs (AMD EPYC).", "RPBE points that settle a minimum, and its search for lower states, in the DFT code, 2 runs (65 atoms): 485 to 938 s each on 16 vCPUs (Intel Xeon).", "RPBE points that settle a saddle, and its search for lower states, in the DFT code, 7 runs (65 atoms): 489 to 2,352 s each on 16 vCPUs (AMD EPYC, Intel Xeon).", "RPBE single points that steer the search in the DFT code, 2 runs (65 atoms): 312 to 693 s each on 16 vCPUs (AMD EPYC 9755)."]}